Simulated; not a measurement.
{"guest": "Ta", "face": "IrAl(110)", "about": "Ta in place of Ir, from the face inwards. That bears on whether it gathers at the face of a growing film of IrAl, or is buried in it. The face was cut from the crystal with a = 3.01 Å, with Al and Ir outermost.", "method": "Plane-wave PAW DFT in VASP 6.6.1, with its usual datasets at 450 eV. rev-vdW-DF2 made the structures, from the proposals of the learned potential PET-MAD. RPBE, BEEF-vdW and r²SCAN+rVV10 are single points on those, with all lengths scaled to each one's own lattice. The face is an ideal one, in a small cell with no other defect, and energies are electronic unless they say otherwise. The slab is Al24Ir24, 10.8 Å thick with its lowest 16 atoms held, in a cell of 0.51 nm² by 24.1 Å. Its k-mesh is 3×3 for structures and 5×5 for energies, which are extrapolated from a Gaussian smearing of 0.2 eV, and have a dipole correction. The slab's runs have no spin, and each state was tested for a magnet from one start in rev-vdW-DF2. Against rev-vdW-DF2's, lengths are +0.8% in RPBE, +0.5% in BEEF-vdW, -0.5% in r²SCAN+rVV10. The guest is counted from solid Ta, and the atom that it replaces from solid Ir, which needn't be in equilibrium with this compound.", "search": "One Ir atom was replaced in each of 3 of its planes. At each site, PET-MAD relaxed 32 starts up to 1.5 Å off the site, and DFT the lowest one or two that stayed within 2.4 Å of it and left the other atoms on theirs. Any structure in which whole planes of the film had slid was set aside, even if lower, since these values are for the unfaulted film. The guest may be lower between the atoms, on top of the face, or where a neighbour has filled the site, none of which is sought here, and nor is any barrier.", "known_errors": ["Our check against measurements, mostly quoted ones, had only lone atoms in pure metals, with no halogen and only two on a lattice site. It added the interstitials' zero-point energies. For the deepest H's energy against the enthalpy of solution in the bulk, in 14 cases (H), rev-vdW-DF2 was off by a mean 0.11 eV (24% of their mean size), and by 21% in the changes between them, which met our mark. The first figure is 42% in RPBE, 52% in BEEF-vdW and 23% in r²SCAN+rVV10. For the face's state against the deepest, beside the enthalpy of segregation, in 15 cases (C, S, Si and H), rev-vdW-DF2 was off by a mean 0.29 eV (23% of their mean size), and by 56% in the changes between them, which missed our mark. The first figure is 25% in RPBE, 25% in BEEF-vdW and 30% in r²SCAN+rVV10. Those on a lattice site were off by 0.70 eV (50%) and 0.75 eV (79%), against measurements that we had marked beforehand as weak.", "In random samples, the differences between a case's states and tops moved by a mean 0.01 eV (1% of their mean size) and at most 0.10 eV, in 174 cases, with two more k-points each way in rev-vdW-DF2. Lone atoms' formation energies then moved by a mean 0.01 eV (1% of their mean size) and at most 0.14 eV, in 171 cases. The Bader charges' grid wasn't tested.", "Our DFT code, a second code with its own datasets, differed on the energies between states and tops by a mean 0.02 eV (1% of their mean size) and at most 0.14 eV, in 122 cases, and in r²SCAN+rVV10 by a mean 0.02 eV (1% of their mean size) and at most 0.15 eV, in 122 cases. It didn't repeat the formation energies.", "On lattice sites, a larger slab moved those differences in rev-vdW-DF2 by a mean 0.11 eV (13% of their mean size) and at most 0.53 eV, in 18 cases, and the formation energies by a mean 0.09 eV (5% of their mean size) and at most 0.59 eV, in 20 cases.", "Between the atoms, a larger slab moved those differences in rev-vdW-DF2 by a mean 0.08 eV (4% of their mean size) and at most 0.37 eV, in 9 cases, and the formation energies by a mean 0.05 eV (4% of their mean size) and at most 0.20 eV, in 9 cases.", "With three times the starts, on the same potential, 1 of 119 states and 1 of 15 tops were new or over 0.05 eV lower."], "sites": [{"site_under_the_outermost_atoms_Å": 0.3, "the_guest_lies": "in the site", "formation_energy_eV": {"rev-vdW-DF2": 1.37, "RPBE": 1.4, "BEEF-vdW": 1.56, "r²SCAN+rVV10": 1.42, "range": "0.19 eV, 13% of their mean size", "signs": "agree"}, "energy_over_that_at_4.4_Å_eV": {"rev-vdW-DF2": -1.53, "RPBE": -1.42, "BEEF-vdW": -1.34, "r²SCAN+rVV10": -1.83, "range": "0.49 eV, 32% of their mean size", "signs": "agree"}, "in_rev-vdW-DF2": {"move_off_the_site_Å": 0.09, "height_over_the_clean_face's_outermost_atoms_Å": -0.16, "nearest_neighbours_Å": {"Ir": [2.64, 2.64, 2.91, 2.93], "Al": [2.73, 2.74, 2.89, 2.89, 2.89, 2.89]}, "bader_charge_e": 0.83, "largest_move_of_a_film_atom_Å": 0.36, "it_and_its_neighbours_Å": "Ta 0.00 0.00 -0.16; Ir -2.15 1.53 -0.26; Ir 2.16 -1.52 -0.26; Al 1.26 -0.88 -2.42; Al -1.25 0.90 -2.42; Al -2.71 -0.97 0.13; Al -0.01 -2.88 0.13; Al 2.71 0.99 0.12; Al 0.03 2.88 0.12; Ir -1.18 -1.67 -2.24; Ir 1.19 1.68 -2.24"}}, {"site_under_the_outermost_atoms_Å": 2.3, "the_guest_lies": "in the site", "formation_energy_eV": {"rev-vdW-DF2": 1.53, "RPBE": 1.54, "BEEF-vdW": 1.66, "r²SCAN+rVV10": 1.68, "range": "0.15 eV, 9% of their mean size", "signs": "agree"}, "energy_over_that_at_4.4_Å_eV": {"rev-vdW-DF2": -1.36, "RPBE": -1.29, "BEEF-vdW": -1.25, "r²SCAN+rVV10": -1.57, "range": "0.32 eV, 23% of their mean size", "signs": "agree"}, "in_rev-vdW-DF2": {"move_off_the_site_Å": 0.48, "height_over_the_clean_face's_outermost_atoms_Å": -1.86, "nearest_neighbours_Å": {"Ir": [2.52, 2.52, 2.92, 2.92], "Al": [2.79, 2.79, 2.79, 2.79, 2.87, 2.87, 2.93, 2.93]}, "bader_charge_e": 0.99, "largest_move_of_a_film_atom_Å": 0.48, "it_and_its_neighbours_Å": "Ta 0.00 0.00 -1.86; Ir -1.14 -1.61 -0.30; Ir 1.14 1.61 -0.30; Al 0.00 -2.75 -2.27; Al 2.60 0.92 -2.27; Al -2.60 -0.92 -2.27; Al 0.00 2.76 -2.27; Al 1.42 -1.00 0.42; Al -1.42 1.00 0.42; Ir 2.35 -1.66 -2.34; Ir -2.35 1.66 -2.34; Al -1.20 0.85 -4.40; Al 1.20 -0.85 -4.40"}}, {"site_under_the_outermost_atoms_Å": 4.4, "the_guest_lies": "in the site", "formation_energy_eV": {"rev-vdW-DF2": 2.89, "RPBE": 2.82, "BEEF-vdW": 2.91, "r²SCAN+rVV10": 3.25, "range": "0.43 eV, 14% of their mean size", "signs": "agree"}, "in_rev-vdW-DF2": {"move_off_the_site_Å": 0.17, "height_over_the_clean_face's_outermost_atoms_Å": -4.26, "nearest_neighbours_Å": {"Al": [2.72, 2.72, 2.72, 2.72, 2.72, 2.72, 2.77, 2.77], "Ir": [2.81, 2.82, 2.92, 2.92, 3.08, 3.08]}, "bader_charge_e": 0.48, "largest_move_of_a_film_atom_Å": 0.23, "it_and_its_neighbours_Å": "Ta 0.00 0.00 -4.26; Al -2.56 -0.92 -4.38; Al -0.01 -2.72 -4.38; Al 0.01 2.72 -4.38; Al 2.56 0.92 -4.38; Al -1.28 0.91 -2.03; Al 1.28 -0.90 -2.03; Al 1.23 -0.87 -6.58; Al -1.23 0.87 -6.58; Ir -1.20 -1.70 -2.37; Ir 1.21 1.71 -2.37; Ir -2.38 1.68 -4.41; Ir 2.38 -1.68 -4.41; Ir -1.22 -1.73 -6.50; Ir 1.22 1.73 -6.50"}}], "run_times": ["rev-vdW-DF2 single points on a crystal at several volumes in VASP, 3 runs (1 to 2 atoms): 359 to 398 s each on 16 vCPUs (AMD EPYC).", "RPBE single points on a crystal at several volumes in VASP, 3 runs (1 to 2 atoms): 24 to 35 s each on 16 vCPUs (AMD EPYC).", "BEEF-vdW single points on a crystal at several volumes in VASP, 3 runs (1 to 2 atoms): 226 to 438 s each on 16 vCPUs (AMD EPYC, Intel Xeon).", "r²SCAN+rVV10 single points on a crystal at several volumes in VASP, 3 runs (1 to 2 atoms): 80 to 107 s each on 16 vCPUs (AMD EPYC).", "a search with the learned potential PET-MAD, 4 runs (48 atoms): 31 to 47 s each on 16 vCPUs (AMD EPYC, Intel Xeon).", "rev-vdW-DF2 relaxation of a slab in VASP, with the learned potential PET-MAD choosing the steps, 5 runs (48 atoms): 363 to 611 s each on 16 vCPUs (AMD EPYC).", "rev-vdW-DF2 single point on a slab in VASP, with Bader's charges by critic2, 4 runs (48 atoms): 175 to 487 s each on 16 vCPUs (AMD EPYC, Intel Xeon).", "RPBE, BEEF-vdW and r²SCAN+rVV10 single points on a slab in VASP, 4 runs (48 atoms): 922 to 1,847 s each on 16 vCPUs (AMD EPYC, Intel Xeon).", "rev-vdW-DF2 test for spin in VASP, 4 runs (48 atoms): 545 to 706 s each on 16 vCPUs (AMD EPYC, Intel Xeon)."]}